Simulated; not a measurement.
{"formula": "AlN", "space_group": "F-43m", "property": "the optical frequencies, with the atoms that move in each", "method": {"name": "lattice dynamics at Γ, starting from the crystal as relaxed in PBE0", "program": "our DFT code", "run_in": "PBE0", "as_run": ["Our DFT code calculated the vibrations at Γ by perturbation theory in PBE0, for the relaxed crystal."], "in_general": "The harmonic frequencies at the zone centre of the primitive cell are calculated in the ground state's own method and magnetic order, for a metal or an insulator. They leave out the longitudinal shift, anharmonicity and the rest of the zone, so they can't show that a crystal is stable. Against 15 or more crystals' measurements, r²SCAN's and HSE06's highest frequency was typically 2 or 3% off, more if soft. Our DFT code gives the force constants, or VASP the forces on displaced atoms, from which our own scripts take them. The scripts impose the crystal's symmetry and the acoustic sum rule, and find the modes."}, "notes": ["Our DFT code calculated the vibrations at Γ by perturbation theory in PBE0, for the relaxed crystal."], "values": {"lowest_optical_vibration_at_Γ_in_cm⁻¹": 664, "highest_vibration_at_Γ_without_the_longitudinal_shift_in_cm⁻¹": 664}, "structure": {"cell": {"a": 4.365}, "sites": [["Al", "4a", 0, 0, 0], ["N", "4c", 0.25, 0.25, 0.25]], "relaxed_in": "PBE0", "starting_structure": "a calculated one from the Materials Cloud three-dimensional crystals database, as copied in the data set Massive Atomic Diversity"}, "notes_on_the_results": {"notes": ["Optical vibrations at Γ in cm⁻¹: 664 (×3). Its kinetic energy is 66% N and 34% Al. In a polar crystal these are the transverse frequencies.", "Each element's frequency in cm⁻¹, if one of its atoms moved in every primitive cell, all in step, with the other atoms held, as a root mean square over sites and directions: Al 388 and N 539. That leaves out the forces between an atom and its own copies, the nearest 3.1 Å away, so an atom that moved alone could be far faster. The root mean square of all the frequencies at Γ, with the three acoustic ones as zero, is 470 cm⁻¹."]}, "run_times": {"this_calculation": ["Our DFT code, PBE0 DFPT Γ-point phonons with their ground state (2 atoms, 432 k-points): 9 s on 16 vCPUs (Intel Xeon)."]}}